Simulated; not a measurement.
{"formula": "Cs2NaLaBr6", "space_group": "Fm-3m", "property": "infrared spectrum", "method": {"name": "r²SCAN+rVV10, from the harmonic vibrations at Γ and the Born charges, with the response to a field in r²SCAN", "program": "dft", "known_error": "In our tests of r²SCAN on 200 measured infrared and Raman lines of 41 crystals, half of the frequencies were within 1.6% and nine in ten within 7%, soft ones worst, but no intensity was compared with a measurement."}, "notes": ["By symmetry, the optical modes are A1g + Eg + 2T2g, seen in Raman spectra alone; 4T1u, seen in infrared spectra alone; and T1g + T2u, seen in neither.", "Only a few kinds of bond are examined in naming a mode's motion, so it may also stretch others.", "The lines are at their harmonic, transverse frequencies, and a negative one is imaginary. Stability away from Γ wasn't calculated. Intensities are areas, averaged over directions and for a mole of the formula as it's written. A relative one has the largest as 100, and is null where symmetry forbids the line. Only the main shares of the kinetic energy are given.", "The remaining notes are on the crystal's structure and ground state.", "The gap of a halide in r²SCAN+rVV10 is typically 25 to 35% too narrow, by our tests."], "caution": "Some of these results are doubtful; see the notes after them.", "values": {"infrared_active_lines": 4, "strongest_line_cm-1": null, "as_calculated_for_the_unstable_structure": {"strongest_line_cm-1": 193, "its_intensity_km_per_mol": 626, "total_intensity_km_per_mol": 952, "highest_polar_longitudinal_frequency_cm-1": 221, "lines": [{"frequency_cm-1": -25, "symmetry": "T1g", "relative_intensity": null, "raman_active": false, "kinetic_energy": "Br 100%"}, {"frequency_cm-1": 32, "symmetry": "T2g", "relative_intensity": null, "raman_active": true, "kinetic_energy": "Cs 99%"}, {"frequency_cm-1": 33, "symmetry": "T1u", "relative_intensity": 23, "raman_active": false, "kinetic_energy": "Cs 69%, Br 27%"}, {"frequency_cm-1": 37, "symmetry": "T2u", "relative_intensity": null, "raman_active": false, "kinetic_energy": "Br 100%"}, {"frequency_cm-1": 62, "symmetry": "T1u", "relative_intensity": 16, "raman_active": false, "kinetic_energy": "Br 63%, La 29%"}, {"frequency_cm-1": 67, "symmetry": "T2g", "relative_intensity": null, "raman_active": true, "kinetic_energy": "Br 99%"}, {"frequency_cm-1": 146, "symmetry": "Eg", "relative_intensity": null, "raman_active": true, "kinetic_energy": "Br 100%", "motion": "stretches La–Br"}, {"frequency_cm-1": 174, "symmetry": "T1u", "relative_intensity": 13, "raman_active": false, "kinetic_energy": "La 45%, Na 37%, Br 17%", "motion": "stretches La–Br"}, {"frequency_cm-1": 181, "symmetry": "A1g", "relative_intensity": null, "raman_active": true, "kinetic_energy": "Br 100%", "motion": "stretches La–Br"}, {"frequency_cm-1": 193, "symmetry": "T1u", "relative_intensity": 100, "raman_active": false, "kinetic_energy": "Na 53%, Br 39%", "motion": "stretches Na–Br"}]}}, "structure": {"cell": {"a": 11.466}, "sites": [["Cs", "8c", 0.25, 0.25, 0.25], ["Na", "4a", 0, 0, 0], ["La", "4b", 0.5, 0.5, 0.5], ["Br", "24e", 0.2471, 0, 0]], "relaxed_in": "r²SCAN+rVV10", "starting_structure": "a calculated one from the Materials Project"}, "ground_state": {"method": "r²SCAN+rVV10", "program": "dft", "energy_above_hull_meV_per_atom": 24, "magnetic_order": "none"}, "notes_on_the_results": {"notes": ["No line or strength counts as a value, since the structure is unstable.", "The Born charges, as means over directions and each element's atoms, are 1.31 for Cs, 1.28 for Na, 3.55 for La and −1.24 for Br. A line's dipole needn't follow from the mean Born charges, since their principal values run from −2.00 to −0.86 for Br. A flat surface's strongest phonon polariton, at which the permittivity is −1, lies at 214 cm⁻¹.", "An imaginary frequency means that in r²SCAN+rVV10 the crystal would distort along that vibration. Moving the atoms along the vibration at 25i cm⁻¹ would lower the space group to I4/m, R-3 or C2/m, or further, depending on how its components are combined."]}, "run_times": {"this_property": ["r²SCAN+rVV10 finite-difference Γ-point phonons with their ground state (10 atoms, 3×3×3 k-mesh): 17 s on 16 vCPUs (AMD EPYC).", "r²SCAN DFPT permittivity and Born charges with their ground state (10 atoms, 3×3×3 k-mesh, further k-points of its own for the field's response): 17 s on 4 vCPUs (AMD EPYC).", "Together these used 5.7 vCPU-minutes."]}}